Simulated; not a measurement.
{"material": "amorphous PTaO₅ on monolayer WSe₂", "family": "amorphous insulators on monolayer channels", "design": {"channel": "WSe2", "host": "P", "guest": "Ta", "share": 0.5, "nitrogen": 0}, "what": "one cell of amorphous PTaO₅", "formula": "Ta15O75P15", "method": "Quenched from the melt with the learned potential PET-MAD, which also gave the vibrations, and relaxed with its cell in r²SCAN (our DFT code). The gap with vibrations is from one snapshot, so its difference from the gap at rest is noisy. A gap is at Γ. It passes over one filled level for every 20 anions, and up to as many empty ones that are spread over fewer than ten atoms. The optical permittivity is from r²SCAN in VASP.", "check_against_measurements": {"summary": "This method failed its check, against 20 barriers for holes by photoemission on MoS₂ and WS₂ of one or more layers. A change of insulator was 1.31 eV off (root mean square), where 0.5 was allowed and predicting no change gives 1.28. The values were 1.0 eV off, and the worst, one each of TiO₂ and ZnO, 2.5 eV. Three changes of channel on silica were 0.95 eV off, against 0.57. Six conduction edges by internal photoemission were from 0.4 eV too low to 1.4 eV too high. These figures are from before hydrogen was tethered to the anions in the melt. The channel's gap, which the barrier for electrons subtracts, is unchecked, as are the density, the permittivity and the bonds.", "properties": {}}, "caveats": ["By our own rule, a cell is partly crystallised if its cations' strongest Bragg peak is over half a perfect crystal's. Glassy ones have 0.15 to 0.4 of it, and some lie between.", "The hybrid's gaps of these glasses can miss those of real films by about 2 eV either way. Silica's is 9.9 eV against a measured 8.9 (Afanas'ev and Stesmans, 2000)."], "quench_ps": 13.8, "partly_crystallised": false, "density_g_cm3": 4.213, "optical_permittivity_zz": 2.861, "gap_ev": {"r2scan": 3.813, "hse06": 4.94, "dielectric_dependent_pbe0": 6.709, "dielectric_dependent_pbe0_with_vibrations": 6.583}, "cations": {"P": {"anions_around": 4.0, "median_bond_angstrom": 1.536}, "Ta": {"anions_around": 5.8, "median_bond_angstrom": 1.976}}, "largest_force_left_ev_angstrom": 0.03, "structure_from_learned_potential": {"lattice_angstrom": [[12.012, 0.0, 0.0], [0.0, 12.012, 0.0], [0.0, 0.0, 12.012]], "sites_fractional": [["O", 0.0389, 0.6254, 0.9378], ["O", 0.3909, 0.9676, 0.5215], ["O", 0.1231, 0.8021, 0.859], ["O", 0.4954, 0.3057, 0.3789], ["O", 0.0241, 0.8018, 0.0438], ["O", 0.5845, 0.1372, 0.8575], ["P", 0.1216, 0.3922, 0.6425], ["P", 0.4282, 0.9067, 0.4125], ["Ta", 0.6257, 0.9177, 0.0557], ["P", 0.3745, 0.2672, 0.3901], ["P", 0.2957, 0.7312, 0.5096], ["P", 0.7145, 0.4552, 0.6336], ["Ta", 0.1093, 0.9243, 0.1399], ["O", 0.2068, 0.2977, 0.6662], ["O", 0.1744, 0.0797, 0.5767], ["O", 0.1861, 0.2486, 0.0758], ["Ta", 0.1993, 0.1485, 0.7306], ["O", 0.5562, 0.9035, 0.4289], ["O", 0.1746, 0.2058, 0.8761], ["Ta", 0.7613, 0.3114, 0.1502], ["O", 0.8242, 0.1557, 0.1464], ["O", 0.829, 0.9914, 0.269], ["O", 0.2961, 0.3647, 0.4044], ["P", 0.1015, 0.2586, 0.9741], ["O", 0.9421, 0.3688, 0.3918], ["O", 0.9938, 0.1627, 0.5085], ["O", 0.6675, 0.729, 0.8156], ["O", 0.7673, 0.8154, 0.4011], ["O", 0.1866, 0.0478, 0.1861], ["O", 0.3626, 0.182, 0.4813], ["O", 0.0946, 0.4338, 0.2763], ["Ta", 0.7037, 0.4254, 0.9243], ["O", 0.342, 0.212, 0.274], ["Ta", 0.6909, 0.9548, 0.3558], ["O", 0.7394, 0.4515, 0.0796], ["O", 0.7868, 0.9978, 0.4918], ["O", 0.0345, 0.1129, 0.709], ["O", 0.779, 0.2318, 0.5162], ["P", 0.1933, 0.9107, 0.8827], ["O", 0.5793, 0.0626, 0.0623], ["O", 0.1889, 0.7991, 0.4571], ["O", 0.7238, 0.3243, 0.3098], ["O", 0.3539, 0.0205, 0.058], ["Ta", 0.8089, 0.6798, 0.7464], ["O", 0.3059, 0.7562, 0.6274], ["O", 0.635, 0.9055, 0.2158], ["O", 0.2868, 0.6109, 0.4708], ["P", 0.0937, 0.7602, 0.3765], ["O", 0.2074, 0.9822, 0.7824], ["O", 0.6363, 0.4076, 0.5476], ["P", 0.6303, 0.0285, 0.8006], ["O", 0.7205, 0.5861, 0.6468], ["O", 0.1397, 0.9729, 0.9781], ["Ta", 0.0049, 0.4892, 0.8563], ["O", 0.8277, 0.7944, 0.6414], ["O", 0.3549, 0.1431, 0.7132], ["O", 0.9315, 0.5836, 0.7443], ["O", 0.7413, 0.0346, 0.7511], ["O", 0.8785, 0.4142, 0.8843], ["O", 0.9132, 0.5487, 0.282], ["P", 0.9649, 0.4389, 0.2774], ["O", 0.1319, 0.4461, 0.5318], ["O", 0.5928, 0.5669, 0.9413], ["O", 0.0919, 0.8429, 0.2767], ["O", 0.124, 0.4717, 0.7437], ["O", 0.9987, 0.9606, 0.5607], ["Ta", 0.6452, 0.2558, 0.4282], ["Ta", 0.301, 0.1582, 0.1329], ["Ta", 0.2188, 0.5059, 0.3577], ["O", 0.7862, 0.9645, 0.064], ["O", 0.7834, 0.6013, 0.9076], ["O", 0.3875, 0.9545, 0.3081], ["P", 0.0166, 0.7525, 0.9287], ["O", 0.6455, 0.1131, 0.3631], ["O", 0.5652, 0.1821, 0.5607], ["P", 0.3521, 0.8937, 0.0483], ["O", 0.7339, 0.2714, 0.9817], ["P", 0.6699, 0.6665, 0.9302], ["O", 0.6693, 0.7514, 0.0229], ["O", 0.4102, 0.2217, 0.0431], ["O", 0.9847, 0.777, 0.4377], ["P", 0.0459, 0.0748, 0.5859], ["O", 0.2584, 0.843, 0.1172], ["O", 0.4666, 0.8469, 0.0605], ["Ta", 0.453, 0.0907, 0.6027], ["O", 0.0969, 0.385, 0.9473], ["O", 0.9191, 0.3569, 0.1894], ["O", 0.5361, 0.0052, 0.7086], ["O", 0.3048, 0.5325, 0.2475], ["O", 0.9154, 0.7753, 0.8582], ["O", 0.3124, 0.8692, 0.921], ["Ta", 0.9118, 0.3052, 0.5255], ["O", 0.8347, 0.4287, 0.5953], ["O", 0.0074, 0.332, 0.6564], ["O", 0.6955, 0.416, 0.7541], ["Ta", 0.8654, 0.8684, 0.5094], ["Ta", 0.568, 0.2188, 0.9992], ["P", 0.8501, 0.0331, 0.1508], ["O", 0.975, 0.0082, 0.1333], ["O", 0.6082, 0.2637, 0.1466], ["O", 0.617, 0.9359, 0.8914], ["O", 0.5585, 0.3607, 0.9257], ["O", 0.9963, 0.2014, 0.9902], ["O", 0.1161, 0.644, 0.3398], ["O", 0.392, 0.7809, 0.4314]]}, "structure_after_r2scan": {"lattice_angstrom": [[12.3, -0.067, -0.175], [-0.067, 11.758, -0.195], [-0.175, -0.195, 11.941]], "sites_fractional": [["O", 0.0421, 0.614, 0.9278], ["O", 0.3986, 0.9758, 0.5065], ["O", 0.128, 0.7913, 0.8525], ["O", 0.4991, 0.3125, 0.386], ["O", 0.0351, 0.7958, 0.0394], ["O", 0.5734, 0.1379, 0.8577], ["P", 0.1091, 0.3856, 0.6643], ["P", 0.4381, 0.9084, 0.4005], ["Ta", 0.6152, 0.921, 0.0572], ["P", 0.3797, 0.2801, 0.3948], ["P", 0.2974, 0.7368, 0.4935], ["P", 0.7236, 0.4559, 0.6334], ["Ta", 0.1035, 0.9343, 0.1314], ["O", 0.1935, 0.2925, 0.6842], ["O", 0.1752, 0.075, 0.5835], ["O", 0.1939, 0.2679, 0.0831], ["Ta", 0.2099, 0.1393, 0.741], ["O", 0.5615, 0.896, 0.4253], ["O", 0.1869, 0.1937, 0.8905], ["Ta", 0.7549, 0.3196, 0.1493], ["O", 0.8228, 0.1626, 0.1496], ["O", 0.8257, 0.9942, 0.2678], ["O", 0.3025, 0.381, 0.4018], ["P", 0.1105, 0.2567, 0.9788], ["O", 0.9386, 0.3325, 0.3848], ["O", 0.9941, 0.1595, 0.5354], ["O", 0.6783, 0.7415, 0.8105], ["O", 0.7693, 0.8053, 0.3926], ["O", 0.1816, 0.0633, 0.1763], ["O", 0.3621, 0.2002, 0.4895], ["O", 0.0858, 0.4247, 0.2829], ["Ta", 0.7017, 0.4304, 0.9234], ["O", 0.3464, 0.2165, 0.2791], ["Ta", 0.6953, 0.951, 0.3569], ["O", 0.7276, 0.4627, 0.0804], ["O", 0.8005, 0.9921, 0.4895], ["O", 0.0466, 0.0959, 0.7262], ["O", 0.7876, 0.2339, 0.5141], ["P", 0.199, 0.9011, 0.8819], ["O", 0.576, 0.0707, 0.0667], ["O", 0.1912, 0.8036, 0.4447], ["O", 0.721, 0.3251, 0.3126], ["O", 0.3513, 0.0247, 0.0611], ["Ta", 0.8155, 0.686, 0.7476], ["O", 0.3136, 0.7624, 0.6123], ["O", 0.6355, 0.9038, 0.2153], ["O", 0.2831, 0.6129, 0.4521], ["P", 0.0967, 0.7654, 0.3597], ["O", 0.2229, 0.9701, 0.7827], ["O", 0.6467, 0.4057, 0.5432], ["P", 0.6161, 0.0239, 0.8031], ["O", 0.7211, 0.5874, 0.647], ["O", 0.1413, 0.9696, 0.9717], ["Ta", 0.9953, 0.4697, 0.8454], ["O", 0.841, 0.7869, 0.6326], ["O", 0.3587, 0.1496, 0.7158], ["O", 0.9215, 0.5739, 0.7455], ["O", 0.7274, 0.0248, 0.7636], ["O", 0.872, 0.4154, 0.9009], ["O", 0.9214, 0.5414, 0.3437], ["P", 0.9597, 0.4324, 0.299], ["O", 0.0805, 0.3958, 0.5408], ["O", 0.5924, 0.5727, 0.9181], ["O", 0.0894, 0.8577, 0.2707], ["O", 0.1318, 0.4914, 0.7359], ["O", 0.0057, 0.9498, 0.5628], ["Ta", 0.6517, 0.2594, 0.4327], ["Ta", 0.3022, 0.1674, 0.1343], ["Ta", 0.2181, 0.5082, 0.3319], ["O", 0.7739, 0.9689, 0.0612], ["O", 0.7807, 0.6067, 0.908], ["O", 0.4048, 0.9581, 0.2942], ["P", 0.0261, 0.7422, 0.9227], ["O", 0.6475, 0.1088, 0.3688], ["O", 0.5682, 0.1848, 0.5634], ["P", 0.3479, 0.8943, 0.0594], ["O", 0.7276, 0.2732, 0.984], ["P", 0.6704, 0.6734, 0.9203], ["O", 0.6636, 0.7555, 0.0193], ["O", 0.4063, 0.2285, 0.0407], ["O", 0.9913, 0.7715, 0.4221], ["P", 0.0508, 0.0649, 0.5999], ["O", 0.2542, 0.85, 0.1263], ["O", 0.4604, 0.8483, 0.0727], ["Ta", 0.4533, 0.0993, 0.6002], ["O", 0.0987, 0.3785, 0.9354], ["O", 0.9037, 0.3823, 0.1911], ["O", 0.5279, 0.0035, 0.7035], ["O", 0.2908, 0.5188, 0.2134], ["O", 0.9254, 0.7738, 0.855], ["O", 0.3107, 0.8585, 0.9308], ["Ta", 0.922, 0.3059, 0.5347], ["O", 0.8411, 0.4322, 0.5937], ["O", 0.9963, 0.3411, 0.7121], ["O", 0.7055, 0.4111, 0.7505], ["Ta", 0.8733, 0.8572, 0.4992], ["Ta", 0.558, 0.2257, 0.9995], ["P", 0.8437, 0.0358, 0.1496], ["O", 0.9648, 0.0063, 0.129], ["O", 0.602, 0.2817, 0.1457], ["O", 0.5927, 0.9328, 0.892], ["O", 0.5582, 0.365, 0.9215], ["O", 0.0111, 0.1943, 0.0005], ["O", 0.1233, 0.6513, 0.3088], ["O", 0.3895, 0.7835, 0.4143]]}, "run_times": ["r²SCAN and HSE06 on the channel in our DFT code, 2 runs (3 to 12 atoms): 24 to 45 s each on 16 vCPUs (AMD EPYC, Intel Xeon).", "melt, quench and vibrations of the glass with PET-MAD, 6 runs (105 atoms): 805 to 1,474 s each on 4 vCPUs (AMD EPYC, Intel Xeon).", "r²SCAN relaxation of the glass in our DFT code, 6 runs (105 atoms): 225 to 546 s each on 16 vCPUs (AMD EPYC, Intel Xeon).", "levels of the glass in our DFT code, once with HSE06 and twice with dielectric-dependent PBE0, 6 runs (105 atoms): 241 to 330 s each on 16 vCPUs (AMD EPYC).", "melt and quench of the film with PET-MAD, 16 runs (138 atoms): 1,509 to 2,746 s each on 4 vCPUs (AMD EPYC).", "relaxation of the sheet on the film with PET-MAD and D3, 16 runs (174 atoms): 357 to 805 s each on 4 vCPUs (AMD EPYC, Intel Xeon).", "r²SCAN+rVV10 relaxation of the stack in our DFT code, 16 runs (174 atoms): 94 to 498 s each on 16 vCPUs (AMD EPYC, Intel Xeon)."]}